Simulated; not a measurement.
{"series": "Oxygen vacancies in amorphous In–Sn oxide (In:Sn = 5:1)", "what_changes": "the site, named by the metals about the O that was taken out", "about": "These values are gathered from the members' own records, and the series may have further members that aren't given here. A pair of members is compared in the methods that have both. The methods disagree on it if two put it in opposite orders, each by more than any stated margin, and it's otherwise too close to tell if one is within that margin. Signs are counted likewise. A percentage is null where the mean size is within the margin. Agreement between methods doesn't show that they're right.", "quantities": [{"quantity": "the level (+2/0) from the conduction edge, in eV", "methods_and_checks": ["Plane-wave PAW DFT, in periodic amorphous cells of 52 to 72 metal atoms that a learned potential quenched and r²SCAN relaxed. r²SCAN found the structures, and the hybrids are single points there. DD-PBE0 has 1/ε∞ of exact exchange, and HISS is a double range-separated hybrid. \"HSE06, relaxed\" is no single point, but has each structure converged again in HSE06. At each charge DFT relaxed starting structures about the site, and for a full shell that stayed there a learned potential proposed more. The lowest form at the site was taken, which needn't be the lowest in the cell. Where hops were searched, it then settled, step by step, into any lower minimum that it reaches with its electrons kept, either over less than 0.2 eV or, if that minimum is no hop away, by a way no higher than its lowest hop. Values are for the settled form unless they say otherwise. A vacancy lies at that O site of the perfect film which is left over when all O are matched to those by the least movement, so it can move while trapped electrons stay on some of the same metals. An ionised one often settles at another site, and its main level then includes that move. Annealing, which wasn't done, would let an ionised one find lower sites and the glass close up further about it, and so raise its levels. Where no other start held two electrons, some moved metals or an O by 1 to 3 Å to make room for them, and how fast such a form arises is unknown. A formation energy has the Fermi level at the conduction edge, counts O from ½O₂ and H from ½H₂ at rest, and has Kumagai and Oba's correction for a charge's images. A level (q/q′) is the Fermi level at which those charges tie. Levels are counted from the same method's conduction edge in the perfect cell, with its atoms at rest, so a negative one is in the gap and a positive one in the band. A site that has no such form, as one that traps nothing, has no value. A random sample of defects was repeated, across some tens of amorphous oxides of In or Sn with various other cations. From each method's conduction edge, 136 levels lay on average 0.53 eV higher in r²SCAN than in the RPA with G₀W₀'s edge, and 0.38 higher in HSE06 (20 and 14% of G₀W₀'s gap). DD-PBE0's and HISS's differed from the RPA's by 2 and 4% of it (root mean squares), though their gaps are 19 and 23% wider. None of those was a one-electron level, or that of a hydroxyl's own search. Shallow forms may ionise in a larger cell. Nothing that this method gives for defects in this film has been checked against measurements. Against six measured amorphous oxides with Sn or Mg, HSE06's gaps were on average 31% too narrow, and HISS's and DD-PBE0's 12 and 15% off (root mean squares). What follows is of the same method in oxides of In, Ga and Zn alone. We found no measured thermodynamic level or formation energy of this defect in an amorphous film, so those and their trends with composition are unchecked. In crystalline ZnO, each method makes the vacancy deep, with no stable +1 charge, as is observed. Its filled level's depth there was 32% (1.0 eV) less than its absorption peak's energy in HSE06, which misses our bar of 0.8 eV, and 9 to 11% less in DD-PBE0 and HISS. With no bar set, 53 neutral vacancies' filled levels in amorphous InGaZnO₄ were compared with the mean optical depths of states in two sorts of transistor, which were put down to vacancies only by comparison with DFT. On average HSE06's were 17 and 31% too shallow, DD-PBE0's 36 and 13% too deep, and HISS's within 15%. HSE06's gap of amorphous InGaZnO₄ is 21% under measured ones, and DD-PBE0's and HISS's are 8 to 9% over."], "members": [{"member": "cell 1, site 142 (In4)", "note": "Its trapped form is shallow in r²SCAN.", "r²SCAN": 0.69, "HSE06": 0.59, "DD-PBE0": 0.32, "HISS": 0.3, "HSE06, relaxed": 0.58}, {"member": "cell 1, site 144 (In3Sn)", "note": "Its trapped form is shallow in r²SCAN.", "r²SCAN": 1.1, "HSE06": 1.0, "DD-PBE0": 0.73, "HISS": 0.69}, {"member": "cell 1, site 150 (In3Sn)", "note": "It traps nothing in r²SCAN."}, {"member": "cell 1, site 93 (In3Sn)", "r²SCAN": 0.43, "HSE06": 0.3, "DD-PBE0": 0.02, "HISS": -0.08, "HSE06, relaxed": 0.27}, {"member": "cell 2, site 140 (In3)", "note": "It traps nothing in r²SCAN."}, {"member": "cell 2, site 76 (In2Sn2)", "note": "Its trapped form is shallow in r²SCAN.", "r²SCAN": 0.92, "HSE06": 0.93, "DD-PBE0": 0.64, "HISS": 0.72, "HSE06, relaxed": 0.89}, {"member": "cell 2, site 95 (In2Sn)", "note": "Its trapped form is shallow in r²SCAN.", "r²SCAN": 0.93, "HSE06": 0.95, "DD-PBE0": 0.67, "HISS": 0.78, "HSE06, relaxed": 0.88}, {"member": "cell 2, site 97 (In3Sn)", "r²SCAN": 1.89, "HSE06": 1.71, "DD-PBE0": 1.44, "HISS": 1.36}, {"member": "cell 3, site 110 (In3Sn)", "note": "It traps nothing in r²SCAN."}, {"member": "cell 3, site 115 (In4)", "note": "It traps nothing in r²SCAN."}, {"member": "cell 3, site 132 (In4)", "note": "Its trapped form is shallow in r²SCAN.", "r²SCAN": 0.76, "HSE06": 0.61, "DD-PBE0": 0.35, "HISS": 0.29, "HSE06, relaxed": 0.59}, {"member": "cell 3, site 96 (In2Sn)", "note": "It traps nothing in r²SCAN."}, {"member": "cell 4, site 110 (In3Sn)", "r²SCAN": 2.21, "HSE06": 2.11, "DD-PBE0": 1.83, "HISS": 1.91, "HSE06, relaxed": 2.06}, {"member": "cell 4, site 121 (In4)", "note": "Its defect led to a lower form of the cell. Its trapped form is shallow in r²SCAN.", "r²SCAN": 0.82, "HSE06": 0.77, "DD-PBE0": 0.5, "HISS": 0.57, "HSE06, relaxed": 0.7}, {"member": "cell 4, site 136 (In2Sn)", "note": "Its trapped form is shallow in r²SCAN.", "r²SCAN": 0.63, "HSE06": 0.5, "DD-PBE0": 0.23, "HISS": 0.16}, {"member": "cell 4, site 73 (In4)", "note": "It traps nothing in r²SCAN."}, {"member": "cell 5, site 115 (In2Sn)", "r²SCAN": 0.63, "HSE06": 0.51, "DD-PBE0": 0.23, "HISS": 0.15, "HSE06, relaxed": 0.49}, {"member": "cell 5, site 128 (In2Sn)", "r²SCAN": 0.92, "HSE06": 0.83, "DD-PBE0": 0.55, "HISS": 0.56, "HSE06, relaxed": 0.79}, {"member": "cell 5, site 148 (In2Sn)", "r²SCAN": 0.65, "HSE06": 0.44, "DD-PBE0": 0.17, "HISS": 0.04, "HSE06, relaxed": 0.41}, {"member": "cell 5, site 86 (In2Sn)", "r²SCAN": 0.66, "HSE06": 0.6, "DD-PBE0": 0.32, "HISS": 0.34, "HSE06, relaxed": 0.58}, {"member": "cell 6, site 109 (In3)", "note": "Its trapped form is shallow in r²SCAN.", "r²SCAN": 0.79, "HSE06": 0.66, "DD-PBE0": 0.39, "HISS": 0.32, "HSE06, relaxed": 0.62}, {"member": "cell 6, site 113 (In4)", "note": "Its trapped form is shallow in r²SCAN.", "r²SCAN": 0.46, "HSE06": 0.35, "DD-PBE0": 0.08, "HISS": 0.08, "HSE06, relaxed": 0.3}, {"member": "cell 6, site 135 (In4)", "note": "Its trapped form is shallow in r²SCAN.", "r²SCAN": 1.55, "HSE06": 1.38, "DD-PBE0": 1.11, "HISS": 1.11, "HSE06, relaxed": 1.33}, {"member": "cell 6, site 137 (In2Sn2)", "note": "Its trapped form is shallow in r²SCAN.", "r²SCAN": 0.66, "HSE06": 0.53, "DD-PBE0": 0.26, "HISS": 0.24, "HSE06, relaxed": 0.49}], "agreement": {"margin": 0.05, "all methods": {"on_each_member's_sign": {"agree": 16, "disagree": 1, "too_close_to_tell": 1}, "on_each_pair's_order": {"agree": 125, "disagree": 1, "too_close_to_tell": 27}}, "HSE06 against r²SCAN": {"on_each_member's_sign": {"agree": 18, "disagree": 0}, "on_each_pair's_order": {"agree": 131, "disagree": 0, "too_close_to_tell": 22}, "mean_difference": -0.107, "mean_absolute_difference_as_percent_of_the_mean_size": 11.9, "mean_absolute_difference_in_changes_between_members_as_percent_of_their_mean_size": 13.5}, "DD-PBE0 against r²SCAN": {"on_each_member's_sign": {"agree": 17, "disagree": 0, "too_close_to_tell": 1}, "on_each_pair's_order": {"agree": 131, "disagree": 0, "too_close_to_tell": 22}, "mean_difference": -0.381, "mean_absolute_difference_as_percent_of_the_mean_size": 41.1, "mean_absolute_difference_in_changes_between_members_as_percent_of_their_mean_size": 12.6}, "HISS against r²SCAN": {"on_each_member's_sign": {"agree": 16, "disagree": 1, "too_close_to_tell": 1}, "on_each_pair's_order": {"agree": 125, "disagree": 1, "too_close_to_tell": 27}, "mean_difference": -0.398, "mean_absolute_difference_as_percent_of_the_mean_size": 42.9, "mean_absolute_difference_in_changes_between_members_as_percent_of_their_mean_size": 27.9}, "HSE06, relaxed against r²SCAN": {"on_each_member's_sign": {"agree": 15, "disagree": 0}, "on_each_pair's_order": {"agree": 86, "disagree": 0, "too_close_to_tell": 19}, "mean_difference": -0.14, "mean_absolute_difference_as_percent_of_the_mean_size": 16.1, "mean_absolute_difference_in_changes_between_members_as_percent_of_their_mean_size": 15.0}}}, {"quantity": "the level (+2/0) from the conduction edge once each charge has made the most downhill of its lowest few hops, if any, in eV", "methods_and_checks": ["Plane-wave PAW DFT, in periodic amorphous cells of 52 to 72 metal atoms that a learned potential quenched and r²SCAN relaxed. r²SCAN found the structures, and the hybrids are single points there. DD-PBE0 has 1/ε∞ of exact exchange, and HISS is a double range-separated hybrid. \"HSE06, relaxed\" is no single point, but has each structure converged again in HSE06. At each charge DFT relaxed starting structures about the site, and for a full shell that stayed there a learned potential proposed more. The lowest form at the site was taken, which needn't be the lowest in the cell. Where hops were searched, it then settled, step by step, into any lower minimum that it reaches with its electrons kept, either over less than 0.2 eV or, if that minimum is no hop away, by a way no higher than its lowest hop. Values are for the settled form unless they say otherwise. A vacancy lies at that O site of the perfect film which is left over when all O are matched to those by the least movement, so it can move while trapped electrons stay on some of the same metals. An ionised one often settles at another site, and its main level then includes that move. Annealing, which wasn't done, would let an ionised one find lower sites and the glass close up further about it, and so raise its levels. Where no other start held two electrons, some moved metals or an O by 1 to 3 Å to make room for them, and how fast such a form arises is unknown. A formation energy has the Fermi level at the conduction edge, counts O from ½O₂ and H from ½H₂ at rest, and has Kumagai and Oba's correction for a charge's images. A level (q/q′) is the Fermi level at which those charges tie. Levels are counted from the same method's conduction edge in the perfect cell, with its atoms at rest, so a negative one is in the gap and a positive one in the band. A site that has no such form, as one that traps nothing, has no value. A random sample of defects was repeated, across some tens of amorphous oxides of In or Sn with various other cations. From each method's conduction edge, 136 levels lay on average 0.53 eV higher in r²SCAN than in the RPA with G₀W₀'s edge, and 0.38 higher in HSE06 (20 and 14% of G₀W₀'s gap). DD-PBE0's and HISS's differed from the RPA's by 2 and 4% of it (root mean squares), though their gaps are 19 and 23% wider. None of those was a one-electron level, or that of a hydroxyl's own search. Shallow forms may ionise in a larger cell. Nothing that this method gives for defects in this film has been checked against measurements. Against six measured amorphous oxides with Sn or Mg, HSE06's gaps were on average 31% too narrow, and HISS's and DD-PBE0's 12 and 15% off (root mean squares). What follows is of the same method in oxides of In, Ga and Zn alone. We found no measured thermodynamic level or formation energy of this defect in an amorphous film, so those and their trends with composition are unchecked. In crystalline ZnO, each method makes the vacancy deep, with no stable +1 charge, as is observed. Its filled level's depth there was 32% (1.0 eV) less than its absorption peak's energy in HSE06, which misses our bar of 0.8 eV, and 9 to 11% less in DD-PBE0 and HISS. With no bar set, 53 neutral vacancies' filled levels in amorphous InGaZnO₄ were compared with the mean optical depths of states in two sorts of transistor, which were put down to vacancies only by comparison with DFT. On average HSE06's were 17 and 31% too shallow, DD-PBE0's 36 and 13% too deep, and HISS's within 15%. HSE06's gap of amorphous InGaZnO₄ is 21% under measured ones, and DD-PBE0's and HISS's are 8 to 9% over."], "members": [{"member": "cell 1, site 142 (In4)", "note": "Its trapped form is shallow in r²SCAN.", "r²SCAN": 1.69, "HSE06": 1.55, "DD-PBE0": 1.28, "HISS": 1.27, "HSE06, relaxed": 1.49}, {"member": "cell 1, site 144 (In3Sn)", "note": "Its trapped form is shallow in r²SCAN.", "r²SCAN": 1.18, "HSE06": 1.1, "DD-PBE0": 0.83, "HISS": 0.84, "HSE06, relaxed": 1.05}, {"member": "cell 1, site 93 (In3Sn)", "r²SCAN": 0.8, "HSE06": 0.63, "DD-PBE0": 0.36, "HISS": 0.24, "HSE06, relaxed": 0.59}, {"member": "cell 2, site 76 (In2Sn2)", "note": "Its trapped form is shallow in r²SCAN.", "r²SCAN": 1.06, "HSE06": 1.01, "DD-PBE0": 0.73, "HISS": 0.71, "HSE06, relaxed": 0.98}, {"member": "cell 2, site 95 (In2Sn)", "note": "Its trapped form is shallow in r²SCAN.", "r²SCAN": 0.93, "HSE06": 0.95, "DD-PBE0": 0.67, "HISS": 0.78, "HSE06, relaxed": 0.88}, {"member": "cell 2, site 97 (In3Sn)", "r²SCAN": 2.16, "HSE06": 1.8, "DD-PBE0": 1.55, "HISS": 1.24}, {"member": "cell 3, site 132 (In4)", "note": "Its trapped form is shallow in r²SCAN.", "r²SCAN": 1.3, "HSE06": 1.2, "DD-PBE0": 0.93, "HISS": 0.92, "HSE06, relaxed": 1.13}, {"member": "cell 4, site 110 (In3Sn)", "r²SCAN": 2.21, "HSE06": 2.11, "DD-PBE0": 1.83, "HISS": 1.91, "HSE06, relaxed": 2.06}, {"member": "cell 4, site 121 (In4)", "note": "Its defect led to a lower form of the cell. Its trapped form is shallow in r²SCAN.", "r²SCAN": 0.91, "HSE06": 0.82, "DD-PBE0": 0.56, "HISS": 0.61, "HSE06, relaxed": 0.75}, {"member": "cell 4, site 136 (In2Sn)", "note": "Its trapped form is shallow in r²SCAN.", "r²SCAN": 0.94, "HSE06": 0.86, "DD-PBE0": 0.58, "HISS": 0.52, "HSE06, relaxed": 0.79}, {"member": "cell 5, site 115 (In2Sn)", "r²SCAN": 1.14, "HSE06": 1.06, "DD-PBE0": 0.78, "HISS": 0.8, "HSE06, relaxed": 1.04}, {"member": "cell 5, site 128 (In2Sn)", "r²SCAN": 0.89, "HSE06": 0.75, "DD-PBE0": 0.47, "HISS": 0.42, "HSE06, relaxed": 0.71}, {"member": "cell 5, site 148 (In2Sn)", "r²SCAN": 0.69, "HSE06": 0.56, "DD-PBE0": 0.29, "HISS": 0.24, "HSE06, relaxed": 0.52}, {"member": "cell 5, site 86 (In2Sn)", "r²SCAN": 0.9, "HSE06": 0.78, "DD-PBE0": 0.5, "HISS": 0.44, "HSE06, relaxed": 0.78}, {"member": "cell 6, site 109 (In3)", "note": "Its trapped form is shallow in r²SCAN.", "r²SCAN": 0.96, "HSE06": 0.76, "DD-PBE0": 0.49, "HISS": 0.39, "HSE06, relaxed": 0.71}, {"member": "cell 6, site 113 (In4)", "note": "Its trapped form is shallow in r²SCAN.", "r²SCAN": 1.21, "HSE06": 1.03, "DD-PBE0": 0.76, "HISS": 0.69, "HSE06, relaxed": 0.99}, {"member": "cell 6, site 135 (In4)", "note": "Its trapped form is shallow in r²SCAN.", "r²SCAN": 1.55, "HSE06": 1.38, "DD-PBE0": 1.11, "HISS": 1.11, "HSE06, relaxed": 1.33}, {"member": "cell 6, site 137 (In2Sn2)", "note": "Its trapped form is shallow in r²SCAN.", "r²SCAN": 0.76, "HSE06": 0.64, "DD-PBE0": 0.37, "HISS": 0.36, "HSE06, relaxed": 0.59}], "agreement": {"margin": 0.05, "all methods": {"on_each_member's_sign": {"agree": 18, "disagree": 0}, "on_each_pair's_order": {"agree": 125, "disagree": 4, "too_close_to_tell": 24}}, "HSE06 against r²SCAN": {"on_each_member's_sign": {"agree": 18, "disagree": 0}, "on_each_pair's_order": {"agree": 131, "disagree": 0, "too_close_to_tell": 22}, "mean_difference": -0.127, "mean_absolute_difference_as_percent_of_the_mean_size": 10.9, "mean_absolute_difference_in_changes_between_members_as_percent_of_their_mean_size": 17.0}, "DD-PBE0 against r²SCAN": {"on_each_member's_sign": {"agree": 18, "disagree": 0}, "on_each_pair's_order": {"agree": 131, "disagree": 0, "too_close_to_tell": 22}, "mean_difference": -0.399, "mean_absolute_difference_as_percent_of_the_mean_size": 33.8, "mean_absolute_difference_in_changes_between_members_as_percent_of_their_mean_size": 16.0}, "HISS against r²SCAN": {"on_each_member's_sign": {"agree": 18, "disagree": 0}, "on_each_pair's_order": {"agree": 126, "disagree": 3, "too_close_to_tell": 24}, "mean_difference": -0.433, "mean_absolute_difference_as_percent_of_the_mean_size": 36.6, "mean_absolute_difference_in_changes_between_members_as_percent_of_their_mean_size": 34.0}, "HSE06, relaxed against r²SCAN": {"on_each_member's_sign": {"agree": 17, "disagree": 0}, "on_each_pair's_order": {"agree": 116, "disagree": 1, "too_close_to_tell": 19}, "mean_difference": -0.161, "mean_absolute_difference_as_percent_of_the_mean_size": 14.3, "mean_absolute_difference_in_changes_between_members_as_percent_of_their_mean_size": 15.0}}}, {"quantity": "the level (+2/0) from the conduction edge with both charges at the chosen site, before any settling elsewhere, in eV", "methods_and_checks": ["Plane-wave PAW DFT, in periodic amorphous cells of 52 to 72 metal atoms that a learned potential quenched and r²SCAN relaxed. r²SCAN found the structures, and the hybrids are single points there. DD-PBE0 has 1/ε∞ of exact exchange, and HISS is a double range-separated hybrid. \"HSE06, relaxed\" is no single point, but has each structure converged again in HSE06. At each charge DFT relaxed starting structures about the site, and for a full shell that stayed there a learned potential proposed more. The lowest form at the site was taken, which needn't be the lowest in the cell. Where hops were searched, it then settled, step by step, into any lower minimum that it reaches with its electrons kept, either over less than 0.2 eV or, if that minimum is no hop away, by a way no higher than its lowest hop. Values are for the settled form unless they say otherwise. A vacancy lies at that O site of the perfect film which is left over when all O are matched to those by the least movement, so it can move while trapped electrons stay on some of the same metals. An ionised one often settles at another site, and its main level then includes that move. Annealing, which wasn't done, would let an ionised one find lower sites and the glass close up further about it, and so raise its levels. Where no other start held two electrons, some moved metals or an O by 1 to 3 Å to make room for them, and how fast such a form arises is unknown. A formation energy has the Fermi level at the conduction edge, counts O from ½O₂ and H from ½H₂ at rest, and has Kumagai and Oba's correction for a charge's images. A level (q/q′) is the Fermi level at which those charges tie. Levels are counted from the same method's conduction edge in the perfect cell, with its atoms at rest, so a negative one is in the gap and a positive one in the band. A site that has no such form, as one that traps nothing, has no value. A random sample of defects was repeated, across some tens of amorphous oxides of In or Sn with various other cations. From each method's conduction edge, 136 levels lay on average 0.53 eV higher in r²SCAN than in the RPA with G₀W₀'s edge, and 0.38 higher in HSE06 (20 and 14% of G₀W₀'s gap). DD-PBE0's and HISS's differed from the RPA's by 2 and 4% of it (root mean squares), though their gaps are 19 and 23% wider. None of those was a one-electron level, or that of a hydroxyl's own search. Shallow forms may ionise in a larger cell. Nothing that this method gives for defects in this film has been checked against measurements. Against six measured amorphous oxides with Sn or Mg, HSE06's gaps were on average 31% too narrow, and HISS's and DD-PBE0's 12 and 15% off (root mean squares). What follows is of the same method in oxides of In, Ga and Zn alone. We found no measured thermodynamic level or formation energy of this defect in an amorphous film, so those and their trends with composition are unchecked. In crystalline ZnO, each method makes the vacancy deep, with no stable +1 charge, as is observed. Its filled level's depth there was 32% (1.0 eV) less than its absorption peak's energy in HSE06, which misses our bar of 0.8 eV, and 9 to 11% less in DD-PBE0 and HISS. With no bar set, 53 neutral vacancies' filled levels in amorphous InGaZnO₄ were compared with the mean optical depths of states in two sorts of transistor, which were put down to vacancies only by comparison with DFT. On average HSE06's were 17 and 31% too shallow, DD-PBE0's 36 and 13% too deep, and HISS's within 15%. HSE06's gap of amorphous InGaZnO₄ is 21% under measured ones, and DD-PBE0's and HISS's are 8 to 9% over."], "members": [{"member": "cell 1, site 142 (In4)", "note": "Its trapped form is shallow in r²SCAN.", "r²SCAN": 0.69, "HSE06": 0.59, "DD-PBE0": 0.32, "HISS": 0.3, "HSE06, relaxed": 0.58}, {"member": "cell 1, site 144 (In3Sn)", "note": "Its trapped form is shallow in r²SCAN.", "r²SCAN": 1.1, "HSE06": 1.0, "DD-PBE0": 0.73, "HISS": 0.69}, {"member": "cell 1, site 93 (In3Sn)", "r²SCAN": 0.43, "HSE06": 0.3, "DD-PBE0": 0.02, "HISS": -0.08, "HSE06, relaxed": 0.27}, {"member": "cell 2, site 76 (In2Sn2)", "note": "Its trapped form is shallow in r²SCAN.", "r²SCAN": -0.32, "HSE06": -0.26, "DD-PBE0": -0.55, "HISS": -0.47, "HSE06, relaxed": -0.28}, {"member": "cell 2, site 95 (In2Sn)", "note": "Its trapped form is shallow in r²SCAN.", "r²SCAN": 0.93, "HSE06": 0.95, "DD-PBE0": 0.67, "HISS": 0.78, "HSE06, relaxed": 0.88}, {"member": "cell 2, site 97 (In3Sn)", "r²SCAN": 1.23, "HSE06": 1.05, "DD-PBE0": 0.78, "HISS": 0.73}, {"member": "cell 3, site 132 (In4)", "note": "Its trapped form is shallow in r²SCAN.", "r²SCAN": 0.76, "HSE06": 0.61, "DD-PBE0": 0.35, "HISS": 0.29, "HSE06, relaxed": 0.59}, {"member": "cell 4, site 110 (In3Sn)", "r²SCAN": 2.01, "HSE06": 1.96, "DD-PBE0": 1.68, "HISS": 1.83}, {"member": "cell 4, site 121 (In4)", "note": "Its defect led to a lower form of the cell. Its trapped form is shallow in r²SCAN.", "r²SCAN": 0.82, "HSE06": 0.77, "DD-PBE0": 0.5, "HISS": 0.57, "HSE06, relaxed": 0.7}, {"member": "cell 4, site 136 (In2Sn)", "note": "Its trapped form is shallow in r²SCAN.", "r²SCAN": 0.63, "HSE06": 0.5, "DD-PBE0": 0.23, "HISS": 0.16}, {"member": "cell 5, site 115 (In2Sn)", "r²SCAN": 0.63, "HSE06": 0.51, "DD-PBE0": 0.23, "HISS": 0.15, "HSE06, relaxed": 0.49}, {"member": "cell 5, site 128 (In2Sn)", "r²SCAN": 0.66, "HSE06": 0.55, "DD-PBE0": 0.27, "HISS": 0.24, "HSE06, relaxed": 0.52}, {"member": "cell 5, site 148 (In2Sn)", "r²SCAN": 0.06, "HSE06": -0.07, "DD-PBE0": -0.35, "HISS": -0.44, "HSE06, relaxed": -0.1}, {"member": "cell 5, site 86 (In2Sn)", "r²SCAN": 0.63, "HSE06": 0.59, "DD-PBE0": 0.31, "HISS": 0.36, "HSE06, relaxed": 0.56}, {"member": "cell 6, site 109 (In3)", "note": "Its trapped form is shallow in r²SCAN.", "r²SCAN": 0.3, "HSE06": 0.12, "DD-PBE0": -0.15, "HISS": -0.23, "HSE06, relaxed": 0.09}, {"member": "cell 6, site 113 (In4)", "note": "Its trapped form is shallow in r²SCAN.", "r²SCAN": 0.46, "HSE06": 0.35, "DD-PBE0": 0.08, "HISS": 0.08, "HSE06, relaxed": 0.3}, {"member": "cell 6, site 135 (In4)", "note": "Its trapped form is shallow in r²SCAN.", "r²SCAN": 1.55, "HSE06": 1.38, "DD-PBE0": 1.11, "HISS": 1.11, "HSE06, relaxed": 1.33}, {"member": "cell 6, site 137 (In2Sn2)", "note": "Its trapped form is shallow in r²SCAN.", "r²SCAN": 0.66, "HSE06": 0.53, "DD-PBE0": 0.26, "HISS": 0.24, "HSE06, relaxed": 0.49}], "agreement": {"margin": 0.05, "all methods": {"on_each_member's_sign": {"agree": 15, "disagree": 3}, "on_each_pair's_order": {"agree": 131, "disagree": 3, "too_close_to_tell": 19}}, "HSE06 against r²SCAN": {"on_each_member's_sign": {"agree": 17, "disagree": 1}, "on_each_pair's_order": {"agree": 135, "disagree": 0, "too_close_to_tell": 18}, "mean_difference": -0.1, "mean_absolute_difference_as_percent_of_the_mean_size": 14.1, "mean_absolute_difference_in_changes_between_members_as_percent_of_their_mean_size": 12.5}, "DD-PBE0 against r²SCAN": {"on_each_member's_sign": {"agree": 15, "disagree": 2, "too_close_to_tell": 1}, "on_each_pair's_order": {"agree": 136, "disagree": 0, "too_close_to_tell": 17}, "mean_difference": -0.374, "mean_absolute_difference_as_percent_of_the_mean_size": 48.6, "mean_absolute_difference_in_changes_between_members_as_percent_of_their_mean_size": 11.8}, "HISS against r²SCAN": {"on_each_member's_sign": {"agree": 15, "disagree": 3}, "on_each_pair's_order": {"agree": 131, "disagree": 3, "too_close_to_tell": 19}, "mean_difference": -0.384, "mean_absolute_difference_as_percent_of_the_mean_size": 49.9, "mean_absolute_difference_in_changes_between_members_as_percent_of_their_mean_size": 24.8}, "HSE06, relaxed against r²SCAN": {"on_each_member's_sign": {"agree": 13, "disagree": 1}, "on_each_pair's_order": {"agree": 79, "disagree": 0, "too_close_to_tell": 12}, "mean_difference": -0.131, "mean_absolute_difference_as_percent_of_the_mean_size": 21.6, "mean_absolute_difference_in_changes_between_members_as_percent_of_their_mean_size": 16.0}}}, {"quantity": "the formation energy at charge +2, in eV", "methods_and_checks": ["Plane-wave PAW DFT, in periodic amorphous cells of 52 to 72 metal atoms that a learned potential quenched and r²SCAN relaxed. r²SCAN found the structures, and the hybrids are single points there. DD-PBE0 has 1/ε∞ of exact exchange, and HISS is a double range-separated hybrid. \"HSE06, relaxed\" is no single point, but has each structure converged again in HSE06. At each charge DFT relaxed starting structures about the site, and for a full shell that stayed there a learned potential proposed more. The lowest form at the site was taken, which needn't be the lowest in the cell. Where hops were searched, it then settled, step by step, into any lower minimum that it reaches with its electrons kept, either over less than 0.2 eV or, if that minimum is no hop away, by a way no higher than its lowest hop. Values are for the settled form unless they say otherwise. A vacancy lies at that O site of the perfect film which is left over when all O are matched to those by the least movement, so it can move while trapped electrons stay on some of the same metals. An ionised one often settles at another site, and its main level then includes that move. Annealing, which wasn't done, would let an ionised one find lower sites and the glass close up further about it, and so raise its levels. Where no other start held two electrons, some moved metals or an O by 1 to 3 Å to make room for them, and how fast such a form arises is unknown. A formation energy has the Fermi level at the conduction edge, counts O from ½O₂ and H from ½H₂ at rest, and has Kumagai and Oba's correction for a charge's images. A level (q/q′) is the Fermi level at which those charges tie. Levels are counted from the same method's conduction edge in the perfect cell, with its atoms at rest, so a negative one is in the gap and a positive one in the band. A site that has no such form, as one that traps nothing, has no value. A random sample of defects was repeated, across some tens of amorphous oxides of In or Sn with various other cations. From each method's conduction edge, 136 levels lay on average 0.53 eV higher in r²SCAN than in the RPA with G₀W₀'s edge, and 0.38 higher in HSE06 (20 and 14% of G₀W₀'s gap). DD-PBE0's and HISS's differed from the RPA's by 2 and 4% of it (root mean squares), though their gaps are 19 and 23% wider. None of those was a one-electron level, or that of a hydroxyl's own search. Shallow forms may ionise in a larger cell. Nothing that this method gives for defects in this film has been checked against measurements. Against six measured amorphous oxides with Sn or Mg, HSE06's gaps were on average 31% too narrow, and HISS's and DD-PBE0's 12 and 15% off (root mean squares). What follows is of the same method in oxides of In, Ga and Zn alone. We found no measured thermodynamic level or formation energy of this defect in an amorphous film, so those and their trends with composition are unchecked. In crystalline ZnO, each method makes the vacancy deep, with no stable +1 charge, as is observed. Its filled level's depth there was 32% (1.0 eV) less than its absorption peak's energy in HSE06, which misses our bar of 0.8 eV, and 9 to 11% less in DD-PBE0 and HISS. With no bar set, 53 neutral vacancies' filled levels in amorphous InGaZnO₄ were compared with the mean optical depths of states in two sorts of transistor, which were put down to vacancies only by comparison with DFT. On average HSE06's were 17 and 31% too shallow, DD-PBE0's 36 and 13% too deep, and HISS's within 15%. HSE06's gap of amorphous InGaZnO₄ is 21% under measured ones, and DD-PBE0's and HISS's are 8 to 9% over."], "members": [{"member": "cell 1, site 142 (In4)", "r²SCAN": 2.53, "HSE06": 2.53, "DD-PBE0": 3.09, "HISS": 3.7, "HSE06, relaxed": 2.51}, {"member": "cell 1, site 144 (In3Sn)", "r²SCAN": 1.83, "HSE06": 1.95, "DD-PBE0": 2.5, "HISS": 3.27}, {"member": "cell 1, site 150 (In3Sn)", "note": "Its own metals are In4.", "r²SCAN": 0.21, "HSE06": 0.21, "DD-PBE0": 0.77, "HISS": 1.29, "HSE06, relaxed": 0.2}, {"member": "cell 1, site 93 (In3Sn)", "r²SCAN": 1.91, "HSE06": 2.0, "DD-PBE0": 2.55, "HISS": 3.21, "HSE06, relaxed": 2.05}, {"member": "cell 2, site 140 (In3)", "note": "Its own metals are In4.", "r²SCAN": 0.65, "HSE06": 0.74, "DD-PBE0": 1.29, "HISS": 1.93, "HSE06, relaxed": 0.81}, {"member": "cell 2, site 76 (In2Sn2)", "note": "Its own metals are In3Sn.", "r²SCAN": 1.02, "HSE06": 0.99, "DD-PBE0": 1.55, "HISS": 2.0, "HSE06, relaxed": 1.09}, {"member": "cell 2, site 95 (In2Sn)", "r²SCAN": 0.93, "HSE06": 0.73, "DD-PBE0": 1.29, "HISS": 1.58, "HSE06, relaxed": 0.86}, {"member": "cell 2, site 97 (In3Sn)", "r²SCAN": 1.02, "HSE06": 0.99, "DD-PBE0": 1.55, "HISS": 2.01, "HSE06, relaxed": 1.09}, {"member": "cell 3, site 110 (In3Sn)", "r²SCAN": 1.3, "HSE06": 1.38, "DD-PBE0": 1.93, "HISS": 2.52, "HSE06, relaxed": 1.48}, {"member": "cell 3, site 115 (In4)", "r²SCAN": 1.39, "HSE06": 1.44, "DD-PBE0": 1.99, "HISS": 2.55, "HSE06, relaxed": 1.51}, {"member": "cell 3, site 132 (In4)", "r²SCAN": 2.14, "HSE06": 2.32, "DD-PBE0": 2.87, "HISS": 3.56, "HSE06, relaxed": 2.33}, {"member": "cell 3, site 96 (In2Sn)", "r²SCAN": 1.39, "HSE06": 1.52, "DD-PBE0": 2.07, "HISS": 2.67, "HSE06, relaxed": 1.61}, {"member": "cell 4, site 110 (In3Sn)", "note": "Its own metals are In4.", "r²SCAN": 1.39, "HSE06": 1.23, "DD-PBE0": 1.8, "HISS": 2.1, "HSE06, relaxed": 1.32}, {"member": "cell 4, site 121 (In4)", "note": "Its defect led to a lower form of the cell.", "r²SCAN": 1.19, "HSE06": 1.14, "DD-PBE0": 1.71, "HISS": 2.11, "HSE06, relaxed": 1.2}, {"member": "cell 4, site 136 (In2Sn)", "r²SCAN": 2.25, "HSE06": 2.28, "DD-PBE0": 2.83, "HISS": 3.41}, {"member": "cell 4, site 73 (In4)", "r²SCAN": 1.17, "HSE06": 1.03, "DD-PBE0": 1.6, "HISS": 1.88}, {"member": "cell 5, site 115 (In2Sn)", "r²SCAN": 2.04, "HSE06": 2.13, "DD-PBE0": 2.7, "HISS": 3.35, "HSE06, relaxed": 2.18}, {"member": "cell 5, site 128 (In2Sn)", "note": "Its own metals are In3Sn.", "r²SCAN": 1.1, "HSE06": 1.08, "DD-PBE0": 1.64, "HISS": 2.06, "HSE06, relaxed": 1.15}, {"member": "cell 5, site 148 (In2Sn)", "note": "Its own metals are In3Sn.", "r²SCAN": 0.9, "HSE06": 1.03, "DD-PBE0": 1.58, "HISS": 2.16, "HSE06, relaxed": 1.07}, {"member": "cell 5, site 86 (In2Sn)", "r²SCAN": 2.12, "HSE06": 2.12, "DD-PBE0": 2.68, "HISS": 3.2, "HSE06, relaxed": 2.15}, {"member": "cell 6, site 109 (In3)", "note": "Its own metals are In4.", "r²SCAN": 2.05, "HSE06": 2.08, "DD-PBE0": 2.63, "HISS": 3.29, "HSE06, relaxed": 2.15}, {"member": "cell 6, site 113 (In4)", "r²SCAN": 2.53, "HSE06": 2.49, "DD-PBE0": 3.06, "HISS": 3.55, "HSE06, relaxed": 2.57}, {"member": "cell 6, site 135 (In4)", "r²SCAN": 1.47, "HSE06": 1.45, "DD-PBE0": 2.01, "HISS": 2.45, "HSE06, relaxed": 1.53}, {"member": "cell 6, site 137 (In2Sn2)", "r²SCAN": 2.53, "HSE06": 2.54, "DD-PBE0": 3.1, "HISS": 3.64, "HSE06, relaxed": 2.6}], "agreement": {"margin": 0.05, "all methods": {"on_each_member's_sign": {"agree": 24, "disagree": 0}, "on_each_pair's_order": {"agree": 237, "disagree": 20, "too_close_to_tell": 19}}, "HSE06 against r²SCAN": {"on_each_member's_sign": {"agree": 24, "disagree": 0}, "on_each_pair's_order": {"agree": 250, "disagree": 2, "too_close_to_tell": 24}, "mean_difference": 0.0142, "mean_absolute_difference_as_percent_of_the_mean_size": 4.6, "mean_absolute_difference_in_changes_between_members_as_percent_of_their_mean_size": 14.4}, "DD-PBE0 against r²SCAN": {"on_each_member's_sign": {"agree": 24, "disagree": 0}, "on_each_pair's_order": {"agree": 251, "disagree": 2, "too_close_to_tell": 23}, "mean_difference": 0.572, "mean_absolute_difference_as_percent_of_the_mean_size": 37.0, "mean_absolute_difference_in_changes_between_members_as_percent_of_their_mean_size": 13.5}, "HISS against r²SCAN": {"on_each_member's_sign": {"agree": 24, "disagree": 0}, "on_each_pair's_order": {"agree": 237, "disagree": 18, "too_close_to_tell": 21}, "mean_difference": 1.1, "mean_absolute_difference_as_percent_of_the_mean_size": 71.3, "mean_absolute_difference_in_changes_between_members_as_percent_of_their_mean_size": 33.0}, "HSE06, relaxed against r²SCAN": {"on_each_member's_sign": {"agree": 21, "disagree": 0}, "on_each_pair's_order": {"agree": 189, "disagree": 2, "too_close_to_tell": 19}, "mean_difference": 0.0786, "mean_absolute_difference_as_percent_of_the_mean_size": 6.3, "mean_absolute_difference_in_changes_between_members_as_percent_of_their_mean_size": 12.9}}}, {"quantity": "the formation energy at charge 0, in eV", "methods_and_checks": ["Plane-wave PAW DFT, in periodic amorphous cells of 52 to 72 metal atoms that a learned potential quenched and r²SCAN relaxed. r²SCAN found the structures, and the hybrids are single points there. DD-PBE0 has 1/ε∞ of exact exchange, and HISS is a double range-separated hybrid. \"HSE06, relaxed\" is no single point, but has each structure converged again in HSE06. At each charge DFT relaxed starting structures about the site, and for a full shell that stayed there a learned potential proposed more. The lowest form at the site was taken, which needn't be the lowest in the cell. Where hops were searched, it then settled, step by step, into any lower minimum that it reaches with its electrons kept, either over less than 0.2 eV or, if that minimum is no hop away, by a way no higher than its lowest hop. Values are for the settled form unless they say otherwise. A vacancy lies at that O site of the perfect film which is left over when all O are matched to those by the least movement, so it can move while trapped electrons stay on some of the same metals. An ionised one often settles at another site, and its main level then includes that move. Annealing, which wasn't done, would let an ionised one find lower sites and the glass close up further about it, and so raise its levels. Where no other start held two electrons, some moved metals or an O by 1 to 3 Å to make room for them, and how fast such a form arises is unknown. A formation energy has the Fermi level at the conduction edge, counts O from ½O₂ and H from ½H₂ at rest, and has Kumagai and Oba's correction for a charge's images. A level (q/q′) is the Fermi level at which those charges tie. Levels are counted from the same method's conduction edge in the perfect cell, with its atoms at rest, so a negative one is in the gap and a positive one in the band. A site that has no such form, as one that traps nothing, has no value. A random sample of defects was repeated, across some tens of amorphous oxides of In or Sn with various other cations. From each method's conduction edge, 136 levels lay on average 0.53 eV higher in r²SCAN than in the RPA with G₀W₀'s edge, and 0.38 higher in HSE06 (20 and 14% of G₀W₀'s gap). DD-PBE0's and HISS's differed from the RPA's by 2 and 4% of it (root mean squares), though their gaps are 19 and 23% wider. None of those was a one-electron level, or that of a hydroxyl's own search. Shallow forms may ionise in a larger cell. Nothing that this method gives for defects in this film has been checked against measurements. Against six measured amorphous oxides with Sn or Mg, HSE06's gaps were on average 31% too narrow, and HISS's and DD-PBE0's 12 and 15% off (root mean squares). What follows is of the same method in oxides of In, Ga and Zn alone. We found no measured thermodynamic level or formation energy of this defect in an amorphous film, so those and their trends with composition are unchecked. In crystalline ZnO, each method makes the vacancy deep, with no stable +1 charge, as is observed. Its filled level's depth there was 32% (1.0 eV) less than its absorption peak's energy in HSE06, which misses our bar of 0.8 eV, and 9 to 11% less in DD-PBE0 and HISS. With no bar set, 53 neutral vacancies' filled levels in amorphous InGaZnO₄ were compared with the mean optical depths of states in two sorts of transistor, which were put down to vacancies only by comparison with DFT. On average HSE06's were 17 and 31% too shallow, DD-PBE0's 36 and 13% too deep, and HISS's within 15%. HSE06's gap of amorphous InGaZnO₄ is 21% under measured ones, and DD-PBE0's and HISS's are 8 to 9% over."], "members": [{"member": "cell 1, site 142 (In4)", "note": "Its trapped form is shallow in r²SCAN.", "r²SCAN": 3.91, "HSE06": 3.72, "DD-PBE0": 3.73, "HISS": 4.3, "HSE06, relaxed": 3.68}, {"member": "cell 1, site 144 (In3Sn)", "note": "Its trapped form is shallow in r²SCAN.", "r²SCAN": 4.02, "HSE06": 3.95, "DD-PBE0": 3.96, "HISS": 4.65, "HSE06, relaxed": 3.9}, {"member": "cell 1, site 93 (In3Sn)", "r²SCAN": 2.78, "HSE06": 2.6, "DD-PBE0": 2.59, "HISS": 3.06, "HSE06, relaxed": 2.58}, {"member": "cell 2, site 76 (In2Sn2)", "note": "Its trapped form is shallow in r²SCAN.", "r²SCAN": 2.87, "HSE06": 2.84, "DD-PBE0": 2.83, "HISS": 3.44, "HSE06, relaxed": 2.87}, {"member": "cell 2, site 95 (In2Sn)", "note": "Its trapped form is shallow in r²SCAN.", "r²SCAN": 2.79, "HSE06": 2.63, "DD-PBE0": 2.63, "HISS": 3.13, "HSE06, relaxed": 2.63}, {"member": "cell 2, site 97 (In3Sn)", "r²SCAN": 4.8, "HSE06": 4.4, "DD-PBE0": 4.42, "HISS": 4.73}, {"member": "cell 3, site 132 (In4)", "note": "Its trapped form is shallow in r²SCAN.", "r²SCAN": 3.67, "HSE06": 3.55, "DD-PBE0": 3.56, "HISS": 4.14, "HSE06, relaxed": 3.52}, {"member": "cell 4, site 110 (In3Sn)", "r²SCAN": 5.82, "HSE06": 5.44, "DD-PBE0": 5.45, "HISS": 5.91, "HSE06, relaxed": 5.44}, {"member": "cell 4, site 121 (In4)", "note": "Its defect led to a lower form of the cell. Its trapped form is shallow in r²SCAN.", "r²SCAN": 2.84, "HSE06": 2.68, "DD-PBE0": 2.7, "HISS": 3.26, "HSE06, relaxed": 2.6}, {"member": "cell 4, site 136 (In2Sn)", "note": "Its trapped form is shallow in r²SCAN.", "r²SCAN": 3.52, "HSE06": 3.28, "DD-PBE0": 3.29, "HISS": 3.74, "HSE06, relaxed": 3.27}, {"member": "cell 5, site 115 (In2Sn)", "r²SCAN": 3.3, "HSE06": 3.15, "DD-PBE0": 3.15, "HISS": 3.65, "HSE06, relaxed": 3.15}, {"member": "cell 5, site 128 (In2Sn)", "r²SCAN": 2.94, "HSE06": 2.73, "DD-PBE0": 2.73, "HISS": 3.18, "HSE06, relaxed": 2.73}, {"member": "cell 5, site 148 (In2Sn)", "note": "Its own metals are In3Sn.", "r²SCAN": 2.2, "HSE06": 1.91, "DD-PBE0": 1.92, "HISS": 2.25, "HSE06, relaxed": 1.89}, {"member": "cell 5, site 86 (In2Sn)", "r²SCAN": 3.45, "HSE06": 3.32, "DD-PBE0": 3.32, "HISS": 3.88, "HSE06, relaxed": 3.31}, {"member": "cell 6, site 109 (In3)", "note": "Its trapped form is shallow in r²SCAN.", "r²SCAN": 3.63, "HSE06": 3.41, "DD-PBE0": 3.42, "HISS": 3.93, "HSE06, relaxed": 3.4}, {"member": "cell 6, site 113 (In4)", "note": "Its trapped form is shallow in r²SCAN.", "r²SCAN": 3.45, "HSE06": 3.19, "DD-PBE0": 3.21, "HISS": 3.7, "HSE06, relaxed": 3.17}, {"member": "cell 6, site 135 (In4)", "note": "Its trapped form is shallow in r²SCAN.", "r²SCAN": 4.58, "HSE06": 4.21, "DD-PBE0": 4.24, "HISS": 4.68, "HSE06, relaxed": 4.19}, {"member": "cell 6, site 137 (In2Sn2)", "note": "Its trapped form is shallow in r²SCAN.", "r²SCAN": 3.84, "HSE06": 3.61, "DD-PBE0": 3.62, "HISS": 4.11, "HSE06, relaxed": 3.58}], "agreement": {"margin": 0.05, "all methods": {"on_each_member's_sign": {"agree": 18, "disagree": 0}, "on_each_pair's_order": {"agree": 137, "disagree": 3, "too_close_to_tell": 13}}, "HSE06 against r²SCAN": {"on_each_member's_sign": {"agree": 18, "disagree": 0}, "on_each_pair's_order": {"agree": 144, "disagree": 1, "too_close_to_tell": 8}, "mean_difference": -0.211, "mean_absolute_difference_as_percent_of_the_mean_size": 5.9, "mean_absolute_difference_in_changes_between_members_as_percent_of_their_mean_size": 12.3}, "DD-PBE0 against r²SCAN": {"on_each_member's_sign": {"agree": 18, "disagree": 0}, "on_each_pair's_order": {"agree": 145, "disagree": 1, "too_close_to_tell": 7}, "mean_difference": -0.202, "mean_absolute_difference_as_percent_of_the_mean_size": 5.7, "mean_absolute_difference_in_changes_between_members_as_percent_of_their_mean_size": 11.6}, "HISS against r²SCAN": {"on_each_member's_sign": {"agree": 18, "disagree": 0}, "on_each_pair's_order": {"agree": 138, "disagree": 3, "too_close_to_tell": 12}, "mean_difference": 0.296, "mean_absolute_difference_as_percent_of_the_mean_size": 8.5, "mean_absolute_difference_in_changes_between_members_as_percent_of_their_mean_size": 21.8}, "HSE06, relaxed against r²SCAN": {"on_each_member's_sign": {"agree": 17, "disagree": 0}, "on_each_pair's_order": {"agree": 127, "disagree": 1, "too_close_to_tell": 8}, "mean_difference": -0.218, "mean_absolute_difference_as_percent_of_the_mean_size": 6.2, "mean_absolute_difference_in_changes_between_members_as_percent_of_their_mean_size": 12.1}}}, {"quantity": "the barrier of the lowest hop found at charge +2 (the vacancy moves), in eV", "methods_and_checks": ["Plane-wave PAW DFT, in periodic amorphous cells of 52 to 72 metal atoms that a learned potential quenched and r²SCAN relaxed. r²SCAN found the structures, and the hybrids are single points there. DD-PBE0 has 1/ε∞ of exact exchange, and HISS is a double range-separated hybrid. \"HSE06, relaxed\" is no single point, but has each structure converged again in HSE06. At each charge DFT relaxed starting structures about the site, and for a full shell that stayed there a learned potential proposed more. The lowest form at the site was taken, which needn't be the lowest in the cell. Where hops were searched, it then settled, step by step, into any lower minimum that it reaches with its electrons kept, either over less than 0.2 eV or, if that minimum is no hop away, by a way no higher than its lowest hop. Values are for the settled form unless they say otherwise. A vacancy lies at that O site of the perfect film which is left over when all O are matched to those by the least movement, so it can move while trapped electrons stay on some of the same metals. An ionised one often settles at another site, and its main level then includes that move. Annealing, which wasn't done, would let an ionised one find lower sites and the glass close up further about it, and so raise its levels. Where no other start held two electrons, some moved metals or an O by 1 to 3 Å to make room for them, and how fast such a form arises is unknown. A hop moves an O or H by over 1.5 Å to another site, or changes what an H is bonded to. It keeps any trapped electrons at every minimum and saddle on its way, and in r²SCAN has a barrier back of at least 0.15 eV. Its barrier is r²SCAN's highest saddle over the start, with no zero-point energy or correction for images. Where it has several, those within 0.1 eV of that one were tested too, and some lower ones, as where its prefactor is large. Its rate adds the waiting time over any of them that lengthens the wait by a quarter or more in some method. An untested one may still be the slowest. A rate is along that one way, and counts no time in any minimum but the start. A hop's end may fall further. A single hop may be undone, so these aren't the activation energies of diffusion. A hop is a site's lowest of its sort in r²SCAN, even where the defect would sooner ionise. A site has no value where none of that sort was converged, and may have none where its search suggests a lower one, so those that have one needn't be typical. Nor has it one in a method in which the hop is shallow, with a filled level at its start or a counted saddle over the conduction edge or within 0.3 eV of it. A random sample of defects was repeated, across some tens of amorphous oxides of In or Sn with various other cations. Against the RPA at the same structures, 227 barriers differed by 14% of their mean in r²SCAN, 8% in HSE06, 7% in DD-PBE0 and 18% in HISS (root mean squares). On average r²SCAN's were 7% lower, and HISS's 7% higher. The following tests are of the same methods in amorphous In–Ga–Zn oxides, and not in this film. Converged again in cells eight times as large, in r²SCAN at the lower cutoff, 61 barriers moved by 0.10 eV (root mean square; 12% of their mean), and most where the defect rearranges the film widely. Nine more had saddles whose filled level lay over r²SCAN's conduction edge or within 0.3 eV of it, and at least four of those ionised. Even with their electrons kept at the defect, the nine fell by 25% on average (17% in HSE06 at those structures), and two by over 75%. Nothing that this method gives for defects in this film has been checked against measurements. Against six measured amorphous oxides with Sn or Mg, HSE06's gaps were on average 31% too narrow, and HISS's and DD-PBE0's 12 and 15% off (root mean squares). What follows is of the same method in oxides of In, Ga and Zn alone. We found no measured barrier or rate that is known to be this defect's, so these values are unchecked. Models of films' anneals and transistors' drift that were built on like calculations have missed their tests against measurements."], "members": [{"member": "cell 1, site 142 (In4)", "r²SCAN": 0.33, "HSE06": 0.35, "DD-PBE0": 0.35, "HISS": 0.36, "HSE06, relaxed": 0.42}, {"member": "cell 1, site 144 (In3Sn)", "r²SCAN": 1.14, "HSE06": 1.11, "DD-PBE0": 1.11, "HISS": 1.04}, {"member": "cell 1, site 150 (In3Sn)", "note": "Its own metals are In4.", "r²SCAN": 1.82, "HSE06": 2.08, "DD-PBE0": 2.06, "HISS": 2.4, "HSE06, relaxed": 2.1}, {"member": "cell 1, site 93 (In3Sn)", "r²SCAN": 0.35, "HSE06": 0.47, "DD-PBE0": 0.46, "HISS": 0.61, "HSE06, relaxed": 0.48}, {"member": "cell 2, site 140 (In3)", "note": "Its own metals are In4.", "r²SCAN": 0.72, "HSE06": 0.78, "DD-PBE0": 0.77, "HISS": 0.92, "HSE06, relaxed": 0.77}, {"member": "cell 2, site 76 (In2Sn2)", "note": "Its own metals are In3Sn. This hop was found by the search from another site of its cell, which reached the same start.", "r²SCAN": 0.39, "HSE06": 0.57, "DD-PBE0": 0.55, "HISS": 0.79}, {"member": "cell 2, site 95 (In2Sn)", "r²SCAN": 0.97, "HSE06": 0.98, "DD-PBE0": 0.99, "HISS": 1.06, "HSE06, relaxed": 0.99}, {"member": "cell 2, site 97 (In3Sn)", "r²SCAN": 0.39, "HSE06": 0.57, "DD-PBE0": 0.55, "HISS": 0.79}, {"member": "cell 3, site 110 (In3Sn)", "r²SCAN": 0.59, "HSE06": 0.7, "DD-PBE0": 0.69, "HISS": 0.91, "HSE06, relaxed": 0.66}, {"member": "cell 3, site 115 (In4)", "r²SCAN": 0.29, "HSE06": 0.4, "DD-PBE0": 0.39, "HISS": 0.53, "HSE06, relaxed": 0.41}, {"member": "cell 3, site 132 (In4)", "r²SCAN": 0.46, "HSE06": 0.35, "DD-PBE0": 0.36, "HSE06, relaxed": 0.4}, {"member": "cell 3, site 96 (In2Sn)", "r²SCAN": 0.71, "HSE06": 0.69, "DD-PBE0": 0.69, "HISS": 0.69, "HSE06, relaxed": 0.66}, {"member": "cell 4, site 110 (In3Sn)", "note": "Its own metals are In4.", "r²SCAN": 0.46, "HSE06": 0.5, "DD-PBE0": 0.5, "HISS": 0.54, "HSE06, relaxed": 0.49}, {"member": "cell 4, site 121 (In4)", "note": "Its defect led to a lower form of the cell.", "r²SCAN": 0.81, "HSE06": 0.95, "DD-PBE0": 0.94, "HISS": 1.11, "HSE06, relaxed": 1.02}, {"member": "cell 4, site 136 (In2Sn)", "r²SCAN": 0.67, "HSE06": 0.67, "DD-PBE0": 0.68, "HISS": 0.67}, {"member": "cell 4, site 73 (In4)", "r²SCAN": 0.21, "HSE06": 0.18, "DD-PBE0": 0.18, "HISS": 0.15}, {"member": "cell 5, site 115 (In2Sn)", "r²SCAN": 1.24, "HSE06": 1.2, "DD-PBE0": 1.2, "HISS": 1.21, "HSE06, relaxed": 1.21}, {"member": "cell 5, site 128 (In2Sn)", "note": "Its own metals are In3Sn.", "r²SCAN": 0.53, "HSE06": 0.56, "DD-PBE0": 0.55, "HISS": 0.64, "HSE06, relaxed": 0.54}, {"member": "cell 5, site 148 (In2Sn)", "note": "Its own metals are In3Sn.", "r²SCAN": 0.54, "HSE06": 0.49, "DD-PBE0": 0.49, "HISS": 0.49, "HSE06, relaxed": 0.51}, {"member": "cell 5, site 86 (In2Sn)", "r²SCAN": 0.82, "HSE06": 0.85, "DD-PBE0": 0.85, "HISS": 0.9, "HSE06, relaxed": 0.88}, {"member": "cell 6, site 109 (In3)", "note": "Its own metals are In4.", "r²SCAN": 0.42, "HSE06": 0.36, "DD-PBE0": 0.37, "HISS": 0.3, "HSE06, relaxed": 0.32}, {"member": "cell 6, site 113 (In4)", "r²SCAN": 0.75, "HSE06": 0.73, "DD-PBE0": 0.73, "HISS": 0.73, "HSE06, relaxed": 0.72}, {"member": "cell 6, site 135 (In4)", "r²SCAN": 0.64, "HSE06": 0.63, "DD-PBE0": 0.64, "HISS": 0.64, "HSE06, relaxed": 0.63}, {"member": "cell 6, site 137 (In2Sn2)", "r²SCAN": 0.29, "HSE06": 0.24, "HISS": 0.17, "HSE06, relaxed": 0.27}]}, {"quantity": "the barrier of the lowest hop found at charge 0 (the vacancy moves), in eV", "methods_and_checks": ["Plane-wave PAW DFT, in periodic amorphous cells of 52 to 72 metal atoms that a learned potential quenched and r²SCAN relaxed. r²SCAN found the structures, and the hybrids are single points there. DD-PBE0 has 1/ε∞ of exact exchange, and HISS is a double range-separated hybrid. \"HSE06, relaxed\" is no single point, but has each structure converged again in HSE06. At each charge DFT relaxed starting structures about the site, and for a full shell that stayed there a learned potential proposed more. The lowest form at the site was taken, which needn't be the lowest in the cell. Where hops were searched, it then settled, step by step, into any lower minimum that it reaches with its electrons kept, either over less than 0.2 eV or, if that minimum is no hop away, by a way no higher than its lowest hop. Values are for the settled form unless they say otherwise. A vacancy lies at that O site of the perfect film which is left over when all O are matched to those by the least movement, so it can move while trapped electrons stay on some of the same metals. An ionised one often settles at another site, and its main level then includes that move. Annealing, which wasn't done, would let an ionised one find lower sites and the glass close up further about it, and so raise its levels. Where no other start held two electrons, some moved metals or an O by 1 to 3 Å to make room for them, and how fast such a form arises is unknown. A hop moves an O or H by over 1.5 Å to another site, or changes what an H is bonded to. It keeps any trapped electrons at every minimum and saddle on its way, and in r²SCAN has a barrier back of at least 0.15 eV. Its barrier is r²SCAN's highest saddle over the start, with no zero-point energy or correction for images. Where it has several, those within 0.1 eV of that one were tested too, and some lower ones, as where its prefactor is large. Its rate adds the waiting time over any of them that lengthens the wait by a quarter or more in some method. An untested one may still be the slowest. A rate is along that one way, and counts no time in any minimum but the start. A hop's end may fall further. A single hop may be undone, so these aren't the activation energies of diffusion. A hop is a site's lowest of its sort in r²SCAN, even where the defect would sooner ionise. A site has no value where none of that sort was converged, and may have none where its search suggests a lower one, so those that have one needn't be typical. Nor has it one in a method in which the hop is shallow, with a filled level at its start or a counted saddle over the conduction edge or within 0.3 eV of it. A random sample of defects was repeated, across some tens of amorphous oxides of In or Sn with various other cations. Against the RPA at the same structures, 227 barriers differed by 14% of their mean in r²SCAN, 8% in HSE06, 7% in DD-PBE0 and 18% in HISS (root mean squares). On average r²SCAN's were 7% lower, and HISS's 7% higher. The following tests are of the same methods in amorphous In–Ga–Zn oxides, and not in this film. Converged again in cells eight times as large, in r²SCAN at the lower cutoff, 61 barriers moved by 0.10 eV (root mean square; 12% of their mean), and most where the defect rearranges the film widely. Nine more had saddles whose filled level lay over r²SCAN's conduction edge or within 0.3 eV of it, and at least four of those ionised. Even with their electrons kept at the defect, the nine fell by 25% on average (17% in HSE06 at those structures), and two by over 75%. Nothing that this method gives for defects in this film has been checked against measurements. Against six measured amorphous oxides with Sn or Mg, HSE06's gaps were on average 31% too narrow, and HISS's and DD-PBE0's 12 and 15% off (root mean squares). What follows is of the same method in oxides of In, Ga and Zn alone. We found no measured barrier or rate that is known to be this defect's, so these values are unchecked. Models of films' anneals and transistors' drift that were built on like calculations have missed their tests against measurements."], "members": [{"member": "cell 2, site 76 (In2Sn2)", "note": "In r²SCAN it would probably ionise first.", "DD-PBE0": 2.67, "HISS": 2.68, "HSE06, relaxed": 2.6}, {"member": "cell 4, site 136 (In2Sn)", "note": "In r²SCAN it would probably ionise first.", "DD-PBE0": 2.4}, {"member": "cell 5, site 115 (In2Sn)", "note": "In r²SCAN it would probably ionise first.", "DD-PBE0": 2.58}, {"member": "cell 5, site 128 (In2Sn)", "note": "In r²SCAN it would probably ionise first.", "DD-PBE0": 1.73}, {"member": "cell 5, site 148 (In2Sn)", "note": "Its own metals are In3Sn. In r²SCAN it would probably ionise first.", "DD-PBE0": 2.29}]}]}